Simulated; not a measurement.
{"formula": "Ca6IrTe2", "space_group": "P-62m", "property": "optical response and colour of a metal", "method": {"name": "r²SCAN+rVV10", "program": "dft", "known_error": "In our tests on 21 metals, its reflectance near 633 nm missed the measured one by 4 percentage points in the median, but by 19 to 28 in copper, TiN and AuAl₂, and in an earlier test by 38 in VN."}, "notes": ["The spectrum is that of independent particles, without local fields or spin–orbit coupling. The free electrons' damping isn't calculated, but taken as 0.1 eV. The transitions between bands are smeared by 0.1 eV, and their lifetimes, which would smooth peaks and dips, are left out.", "A reflectance is a flat surface's at normal incidence, and the colour is that of its mirror reflection in daylight. They and ε are means over polarisations. The film is free-standing and has that mean ε, and the sunlight is AM1.5G. The sphere is far smaller than the wavelength, and a value for a range is a mean over photon energy. The dip is the lowest clear local minimum from 390 to 750 nm, and its place is only rough.", "The lowest plasmon is taken as the first energy at which ε₁ rises through zero with an ε₂ under 2, or under 5 if that zero is sharp. The strongest peak of energy loss can lie far higher. Over 8 eV ε₁ often grazes zero, so the plasmon can be many eV wide, and another zero could have counted. Its energy hasn't been tested against measurement."], "structure": {"cell": {"a": 8.255, "c": 4.473}, "sites": [["Ca", "3f", 0.3896, 0, 0], ["Ca", "3g", 0.7647, 0, 0.5], ["Ir", "1a", 0, 0, 0], ["Te", "2d", "1/3", "2/3", 0.5]], "relaxed_in": "r²SCAN+rVV10", "starting_structure": "a calculated one from the Alexandria database"}, "values": {"unscreened_plasma_energy_of_free_electrons_eV": 1.46, "least_unscreened_plasma_energy_over_polarisations_eV": 0.94, "polarisation_of_plasmon_and_onset": "along c", "lowest_plasmon_eV": 9.44, "interband_onset_eV": 0.36, "reflectance_percent": {"450 nm": 28, "550 nm": 42, "633 nm": 36, "650 nm": 36}, "permittivity_at_633_nm": {"ε1": 1.3, "ε2": 9.0}, "dip_in_reflectance": {"wavelength_nm": 650, "reflectance_percent": 36}, "interband_ε2": {"0.5 eV": 22, "0.75 eV": 27, "1 eV": 15, "1.25 eV": 22, "1.5 eV": 16, "2 eV": 9.0, "3 eV": 6.4, "5 eV": 7.7}, "colour_CIELAB": {"L*": 68, "a*": -6, "b*": 13, "C*": 15}, "sunlight_absorbed_by_an_opaque_piece_percent": 57, "daylight_through_a_10_nm_film_percent": 47, "width_of_hyperbolic_range_eV": 0.05, "absorption_of_a_small_sphere_in_water_um2_per_um3": {"400 to 700 nm": 23, "700 to 1350 nm": 8.9}, "mean_interband_ε2_from_800_to_2500_nm": 21}, "ground_state": {"method": "r²SCAN+rVV10", "program": "dft", "energy_above_hull_meV_per_atom": 87, "magnetic_order": "none"}, "notes_on_the_results": {"notes": ["The free electrons' plasma energy is 1.46 eV (0.9 across c and 2.1 along c). The plasmon is given for light polarised along c, where the crystal conducts best. That polarisation's ε₁ first rises through zero at 0.41 eV, but with an ε₂ of 8.2 that is too damped to count as a plasmon. The lowest zero that is sharp, or has little loss, is the plasmon at 9.44 eV.", "Up to 8 eV, the mean ε₂ of the transitions between bands has local peaks of 26 at 0.7 eV, 22 at 1.3 eV, 6.6 at 2.9 eV and 7.9 at 5.1 eV. For light polarised along c, the ε₂ of the transitions between bands first reaches 1 at 0.36 eV. A clear window, in which it stays under 1 just above the plasmon, is looked for only where the plasmon lies under 5 eV.", "At 633 nm, by axis, ε is 0.33 + 12i across c and 3.4 + 3.8i along c. Depending on the polarisation, it reflects 44% across c and 19% along c, a contrast of 25 points.", "Between 0.5 and 5 eV, a small sphere of it in water absorbs with its most prominent peak at 3.48 eV, where its cross-section for each volume is 37 μm² per μm³ and ε is 0.75 + 4.5i for the polarisation that absorbs most. By 5 eV that cross-section has risen further, to 45. The sphere's plasmon needs ε₁ near −3.5 and a small ε₂.", "From 0.3 eV, the lowest energy that is looked at, to 0.35 eV the crystal is hyperbolic: ε₁ is negative for one polarisation and positive for another, and in both larger in size than ε₂. The loss matters least at 0.30 eV, where ε is 36 + 8.4i across c and −23 + 16i along c. Its upper end is set by the negative ε₁, and just beyond it ε is −8.7 + 10i along c."]}, "run_times": {"this_property": ["r²SCAN+rVV10 single point with independent-particle optics (9 atoms, 270 k-points, 162 bands, k·p interpolation between the k-points): 2.1 min on 4 vCPUs (Intel Xeon)."]}}